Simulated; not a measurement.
{"formula": "Mn5(AsO4)3Cl", "space_group": "P6_3/m", "property": "a calculation that gave no result", "of": {"calculation": "magnetocrystalline anisotropy", "settings": {"functional": "r2SCAN", "self-consistent": false}}, "method": {"name": "magnetocrystalline anisotropy, for the crystal as relaxed in r²SCAN+U (U = 1.7 eV on Mn)", "program": "dft"}, "notes": ["The remaining notes are on the crystal's structure and ground state.", "In our tests on oxides of divalent Mn or Ni, the gap in r²SCAN with a U was mostly too narrow, by up to 1.8 eV.", "r²SCAN+U can choose the wrong magnetic order, or give one to a crystal that really has none."], "structure": {"cell": {"a": 9.906, "c": 6.234}, "sites": [["Mn", "4f", "1/3", "2/3", 0.0046], ["Mn", "6h", 0.2765, 0.0426, 0.25], ["As", "6h", 0.4074, 0.3843, 0.25], ["O", "6h", 0.1628, 0.6363, 0.25], ["O", "6h", 0.5389, 0.1453, 0.25], ["O", "12i", 0.0786, 0.3398, 0.538], ["Cl", "2a", 0, 0, 0.25]], "relaxed_in": "r²SCAN+U (U = 1.7 eV on Mn)", "starting_structure": "a measured one from the Crystallography Open Database"}, "ground_state": {"method": "r²SCAN+U", "program": "dft", "energy_above_hull_meV_per_atom": 3, "magnetic_order": "antiferromagnetic"}, "notes_on_the_results": {"notes": ["The anisotropy is not settled, since the spins' response to spin–orbit coupling comes out unstable. An unstable response may be the method's fault, or the calculated collinear order may be no minimum."]}, "run_times": {"this_calculation": ["r²SCAN single point with force-theorem magnetic anisotropy, stopped by an error, 3 runs (42 atoms, 36 k-points, spin-polarised): 3.3 to 5.1 min each on 16 vCPUs (AMD EPYC), summing to 12 min."]}}